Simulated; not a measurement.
{"formula": "NiPt2Ag", "space_group": "R-3m", "property": "magnetic ground state among collinear orders", "method": {"name": "r²SCAN", "program": "dft", "known_error": "On metals of V to Ni other than oxides and halides in our tests, it told rightly whether a magnet has a net moment or is an antiferromagnet in 82 of 96, made strong magnets' net moments 14% too large on average, and gave moments to 13 of 22 that have no magnetic order. Its competing phases and elements may have used any of our builds. Put on one zero, their energies agreed within 0.13 meV per atom in nine of ten, but about one magnetic run in fifty ended in another state."}, "notes": ["The moments are spins alone, and a site's is that within a sphere whose radius is about 0.4 of its atom's shortest bond.", "The values with spin–orbit coupling rest on a further run, with no atom moved and the spins started along c. All the others leave it out.", "Moments that are too large can reverse the polarisation's sign, as they do in iron.", "In our tests r²SCAN made most magnetic metals' net moments too large, a few by over half. A weak moment can be several times too large, and even a large one may not be real."], "caution": "Some of these results are doubtful; see the notes after them.", "structure": {"cell": {"a": 2.765, "c": 26.797}, "sites": [["Ni", "3a", 0, 0, 0], ["Pt", "6c", 0, 0, 0.2573], ["Ag", "3b", 0, 0, 0.5]], "relaxed_in": "r²SCAN", "starting_structure": "a calculated one from the Alexandria database"}, "values": {"magnetic_order": "ferromagnetic", "kind_of_order_is_decided_in_this_method": true, "net_moment_μB_per_formula_unit": 1.4, "magnetisation_T": 0.28, "site_moments_μB": {"Ni": 1.11, "Pt": 0.19}, "spin_polarisation_at_fermi_level_percent": -43, "with_spin_orbit": {"sizes_of_spin_moments_μB": {"Ni": 1.09, "Pt": 0.17}, "net_spin_moment_μB_per_formula_unit": 1.34}, "without_it_on_the_same_k_points": {"sizes_of_spin_moments_μB": {"Ni": 1.11, "Pt": 0.18}, "net_spin_moment_μB_per_formula_unit": 1.39}, "list_of_orders": [{"order": "parallel spins", "energy_meV_per_magnetic_atom": 0}, {"order": "spins opposed in none of the Ni–Ni pairs at 2.76 Å and half at 9.09 Å", "energy_meV_per_magnetic_atom": 11.1}, {"order": "spins opposed in none of the Ni–Ni pairs at 2.76 Å and all at 9.09 Å", "energy_meV_per_magnetic_atom": 22}, {"order": "spins opposed in 1/3 of the Ni–Ni pairs at 2.76 Å and 5/6 at 9.09 Å", "energy_meV_per_magnetic_atom": 53}]}, "ground_state": {"method": "r²SCAN", "program": "dft", "energy_above_hull_meV_per_atom": 20}, "notes_on_the_results": {"notes": ["By their coarse meshes of k-points, the list's energies can be several meV off.", "The polarisation is averaged over about 0.1 eV, and is negative since it favours the minority spin.", "This is the lowest state found from eight collinear starts. The list's distances and energies, per Ni, are from rougher runs with fewer k-points, on the structure relaxed from parallel spins. With the two compared states relaxed and with the full k-points, the best other state of short period (spins opposed in none of the pairs at 2.76 Å and all at 9.09 Å) lies 20 meV per Ni higher. An order that turns over less often, as with two layers up and two down, or unevenly, as with one spin in four, lies closer to parallel spins, at +9.0 meV per Ni with the full k-points, but isn't counted as the best other state. The list leaves out further states, from +60 up."]}}